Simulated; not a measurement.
{"formula": "V6RhGa", "space_group": "Pm-3", "property": "phonon-limited electrical resistivity", "method": {"name": "Harmonic phonons and their coupling to the electrons by linear response in r²SCAN, without spin–orbit coupling, and then the Boltzmann equation, whose result our own script scales to the converged plasma energy", "program": "dft", "known_error": "In our tests it gave 0.35 to 1.6 times the measured resistivities of 37 compounds, and typically 0.85 times."}, "notes": ["The mesh of phonons stands for a supercell 14 Å wide. The electrons' smearing of 0.4 eV, with which the phonons were calculated, can hide a weak charge-density wave. For the sums over the Fermi surface, the phonons and their coupling were interpolated onto a much denser mesh.", "Spin fluctuations are left out, and if they are strong here they would add to the resistivity.", "In our tests on 20 superconductors, λ in r²SCAN was typically 1.5 times the value inferred from experiment."], "caution": "Some of these results are doubtful; see the notes after them.", "values": {"resistivity_300K_microohm_cm": 97, "resistivity_rise_300K_percent_per_K": 0.38, "resistivity_77K_microohm_cm": 10, "resistivity_of_8nm_wire_along_best_of_three_axes_300K_microohm_cm": 110, "current_weighted_mean_free_path_300K_nm": 1.7, "drude_lifetime_300K_fs": 6.1, "electronic_thermal_conductivity_by_wiedemann_franz_300K_W_per_m_K": 7.6, "plasma_energy_eV": 2.9, "root_mean_square_fermi_speed_1e6_m_per_s": 0.21, "states_of_both_spins_at_fermi_level_per_eV_per_atom": 0.93, "electron_phonon_coupling_lambda": 0.72, "transport_electron_phonon_coupling": 0.7, "phonon_energy_below_which_half_of_the_transport_coupling_lies_meV": 24, "phonon_energy_below_which_half_of_the_resistivity_at_77K_lies_meV": 22}, "structure": {"cell": {"a": 4.746}, "sites": [["V", "6f", 0.2474, 0, 0.5], ["Rh", "1a", 0, 0, 0], ["Ga", "1b", 0.5, 0.5, 0.5]], "relaxed_in": "r²SCAN", "starting_structure": "a calculated one, made by putting other elements into a structure from the Materials Project or the Crystallography Open Database and relaxing it with the learned potential PET-OMat"}, "ground_state": {"method": "r²SCAN", "program": "dft", "energy_above_hull_meV_per_atom": 15, "magnetic_order": "none"}, "notes_on_the_results": {"notes": ["The density of states is averaged over much less than 0.1 eV, and a mean over that range differs from it.", "In μΩ cm, the resistivity is 1207 times the transport coupling, λ_tr, over the square of the plasma energy in eV, times 0.92 for how fully 300 K excites the phonons, and times 1.04 for the rest: the current favours the states that scatter least, and the bands change within kT of the Fermi level. The rise with temperature and the value at 77 K are by Ziman's formula, which at 77 K lay 10 to 80% above the full Boltzmann equation in our tests.", "The mean free path is so short that a real crystal's resistivity would begin to saturate, below the value given. The wire is a square one along an edge of the cubic cell, whose walls scatter every electron diffusely. Wires in other directions may differ: in our two tests on cubic metals, they gave up to 7% more in NiAl, and about twice as much in ReO₃.", "The mean free path isn't scaled to the converged plasma energy, and its convergence with the mesh for the Fermi surface wasn't checked. With an eighth of the points on the mesh for the Fermi surface, the resistivity comes out within 1%, and the wire's differs by under 1%. The density of states on the mesh for the Fermi surface is 8% below the converged one, so λ is probably about as much too low. The figure that is given for the states at the Fermi level is the converged one, and not the mesh's. There were 2 runs, in which the phonons' mesh, the k-points and the Fermi surface's mesh stood for supercells of the following widths. At 14, 28 and 85 Å, the Fermi surface wasn't well resolved, and λ was 0.71. The run at 14, 28 and 114 Å gave this result. The phonons' own mesh wasn't refined. The phonons were calculated directly at none of the wavevectors that would double the primitive cell, so an instability there could be missed."]}, "run_times": {"this_property": ["r²SCAN single point, 2 runs (8 atoms): 3 s (5×5×5 k-mesh) and 10 s (864 k-points) on 4 vCPUs (Intel Xeon).", "r²SCAN relaxation (8 atoms, 432 k-points, 3 steps): 16 s on 4 vCPUs (Intel Xeon Platinum 8259CL).", "r²SCAN DFPT electron–phonon coupling with its ground state, Boltzmann resistivity and Eliashberg equations, 2 runs (8 atoms, 6×6×6 k-mesh, 3×3×3 q-mesh): 4.6 min (18×18×18 fine k- and q-mesh) and 9.3 min (24×24×24 fine k- and q-mesh) on 60 vCPUs (Intel Xeon).", "Together these used 14 vCPU-hours."]}}